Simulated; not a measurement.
{"formula": "RbHgGaF6", "space_group": "P312", "property": "spin–orbit splittings at the band edges", "method": {"name": "r²SCAN with spin–orbit coupling", "program": "dft", "known_error": "In our tests on 11 semiconductors with no atom heavier than tellurium, r²SCAN's split-off energies were typically 5% under the measured ones (in Carrier and Wei, arXiv:cond-mat/0403409), while its gaps are usually too narrow, and its spin splittings have had only one test against measurement (Sakano et al., arXiv:1205.3005)."}, "notes": ["The bands, and so the gap, were made self-consistent with spin–orbit coupling, with no atom moved.", "Coordinates of k are in the reciprocal axes of the conventional cell.", "The remaining notes are on the crystal's structure and ground state.", "The gap of a halide in r²SCAN is typically 25 to 35% too narrow, by our tests.", "With spin–orbit coupling a gap in r²SCAN is usually too narrow, so it needn't be nearer the real one than the gap without."], "values": {"r²SCAN_gap_without_the_coupling_eV": 3.78, "r²SCAN_gap_with_the_coupling_eV": 3.62, "valence_top_at": "near k = (0, 0, 0.33)", "conduction_bottom_at": "Γ", "valence_spin_splitting_meV": 16, "valence_spin_splitting_coefficient_α_eV_Å": 0.05, "conduction_spin_splitting_meV": 0, "conduction_spin_splitting_coefficient_α_eV_Å": "under 0.05"}, "structure": {"cell": {"a": 5.711, "c": 5.807}, "sites": [["Rb", "1a", 0, 0, 0], ["Hg", "1d", "1/3", "2/3", 0.5], ["Ga", "1f", "2/3", "1/3", 0.5], ["F", "6l", 0.4016, 0.0524, 0.687]], "relaxed_in": "r²SCAN", "starting_structure": "a calculated one from the Alexandria database"}, "ground_state": {"method": "r²SCAN", "program": "dft", "energy_above_hull_meV_per_atom": 29, "magnetic_order": "none"}, "notes_on_the_results": {"notes": ["Without the coupling, neither edge is a threefold level that lies clear of the other bands, so no split-off energy is given.", "Spins at the valence edge: the band's two branches lie 16 meV apart. The edge lies 0.180 Å⁻¹ from A, where time reversal makes them meet, and 6.3 meV higher than the band there. Near A they part by 2αk, with a linear coefficient α of 0.05 eV Å along [0 0 1] and next to nothing across it. The spins keep mostly to one axis, along [0 0 1]. Their component along it makes up 100% of their squared length, with each direction of k weighted by its splitting squared. Rashba's pattern makes up 0% of the spins' squared length, with the same weights.", "Spins at the conduction edge: the band's two branches lie within 1 meV of each other. Near Γ they have no splitting that is linear in k, or one with a coefficient under 0.05 eV Å."]}, "run_times": {"this_property": ["r²SCAN+SOC single point with band energies (9 atoms, 4×4×4 k-mesh, with a search for the band edges over many further k-points): 9 s on 16 vCPUs (AMD EPYC)."]}}